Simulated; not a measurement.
{"material": "amorphous Si₁O₀.₈N₀.₈ on InGaP₂", "family": "amorphous insulators on silicon, germanium and other cubic channels", "design": {"channel": "InGaP2", "host": "Si", "guest": null, "share": 0.1, "nitrogen": 0.5}, "what": "one periodic stack of amorphous Si₁O₀.₈N₀.₈ and InGaP₂(001), with two interfaces", "formula": "Ga24In24N54O55P40Si62", "method": "A stack is periodic, with two abrupt interfaces on InGaP₂(001), and has no native oxide, interlayer, hydrogen or fixed charge. Both of the channel's faces end in Ga and In. The insulator has just enough extra anions to take the electrons of the faces' cut bonds. The channel is an unstrained, ordered cell of eight atoms, and not a random alloy. The insulator was melted and quenched between the faces by the learned potential PET-MAD, with every mass set to 25 u, under restraints that keep the channel whole, its back bonds free of anions, the anions apart and the film unpolarised. Then r²SCAN relaxed it for up to about eight steps at one k-point, with the channel's inner planes held, and lined up the two sides by the potentials at their atoms. The insulator's edges are medians over 5 cells of the glass alone, which PET-MAD quenched and r²SCAN relaxed. They are from PBE0 with 1/ε∞ of exact exchange, in one snapshot of PET-MAD's zero-point and 300 K vibrations. The channel's edges are HSE06's at r²SCAN's lattice, with the valence edge raised as spin–orbit coupling raises r²SCAN's. The code is our DFT code, but for the channel's lattice and spin–orbit shift and the glass's ε∞, which are VASP's.", "check_against_measurements": {"summary": "This method failed its check, against internal photoemission from one group on 12 channels and photoemission from seven groups on silicon. Between channels, a change in the insulator's conduction edge over the channel's valence edge was 0.68 eV off (root mean square), where 0.5 was allowed and predicting no change gives 0.70. A change of insulator was 0.69 eV off for electrons, against 0.64, and 0.87 for holes, against 0.92. Without silica, both were about twice as far off as predicting no change. Against internal photoemission, the conduction edges of insulators other than silica lay 0.5 eV too low on silicon, on average, and 0.5 eV too high on germanium. Barriers for holes were 0.7 eV too high on average, and Al₂O₃'s and HfO₂'s on silicon 0.9 to 2.3 eV too high. Nine of the alloy channels weren't compared, SiGe among them. The channel's gap, which the barrier for electrons subtracts, is unchecked, as are the density, the permittivity and the bonds.", "properties": {}}, "caveats": ["The potential feels no long-range field, and it sets where the ions near the interface end up, and so the interface's dipole. Melting eight pairs again in r²SCAN moved their mean barriers by up to 0.7 eV, and the standard errors leave that out.", "A stack has a gap if r²SCAN gives it over 0.3 eV at its one k-point. The others are averaged in, and the mean is unsound if they are the majority.", "By our own rule, a cell is partly crystallised if its cations' strongest Bragg peak is over half a perfect crystal's. Glassy ones have 0.15 to 0.4 of it, and some lie between.", "The hybrid's gaps of these glasses can miss those of real films by about 2 eV either way. Silica's is 9.9 eV against a measured 8.9 (Afanas'ev and Stesmans, 2000)."], "this_stack": {"electron_barrier_ev": 3.121, "hole_barrier_ev": 1.566, "r2scan_gap_at_one_k_point_ev": 0.024}, "mean_of_all_stacks": {"electron_barrier_ev": 2.979, "hole_barrier_ev": 1.707, "percent_with_a_gap": 60.0}, "partly_crystallised": false, "strongest_bragg_peak_of_the_cations": 0.16, "mean_atom_of_the_channel_faces": {"bonds_to_insulator_anions": 1.875, "bonds_to_insulator_cations": 0.25, "bonds_along_the_face": 0.125, "share_with_under_four_bonds": 0.188}, "largest_force_left_ev_angstrom": 0.093, "quench_ps": 13.8, "structure_from_learned_potential": {"lattice_angstrom": [[11.355, 0.0, 0.0], [0.0, 11.355, 0.0], [0.0, 0.0, 33.361]], "sites_fractional": [["Ga", 0.0235, 0.0082, 0.4235], ["In", 0.2549, 0.2667, 0.4363], ["Ga", 0.0033, 0.47, 0.4381], ["In", 0.2294, 0.73, 0.4382], ["Ga", 0.5524, 0.0591, 0.4186], ["In", 0.779, 0.2608, 0.4248], ["Ga", 0.5151, 0.5013, 0.4104], ["In", 0.7333, 0.721, 0.4176], ["P", 0.1157, 0.3697, 0.386], ["P", 0.3925, 0.1445, 0.3858], ["P", 0.1193, 0.8608, 0.385], ["P", 0.3813, 0.6351, 0.3842], ["P", 0.6323, 0.3659, 0.3776], ["P", 0.8988, 0.1239, 0.3827], ["P", 0.611, 0.8798, 0.3859], ["P", 0.9015, 0.6165, 0.3874], ["Ga", 0.0066, 0.2498, 0.3402], ["In", 0.2532, 0.9999, 0.344], ["Ga", 0.0015, 0.7502, 0.3411], ["In", 0.2489, 0.5005, 0.3423], ["Ga", 0.5036, 0.2534, 0.3382], ["In", 0.7553, 0.0009, 0.3412], ["Ga", 0.4953, 0.7504, 0.3398], ["In", 0.7599, 0.5064, 0.3395], ["P", 0.1144, 0.125, 0.2978], ["P", 0.3856, 0.375, 0.2978], ["P", 0.1144, 0.625, 0.2978], ["P", 0.3856, 0.875, 0.2978], ["P", 0.6144, 0.125, 0.2978], ["P", 0.8856, 0.375, 0.2978], ["P", 0.6144, 0.625, 0.2978], ["P", 0.8856, 0.875, 0.2978], ["Ga", 0.0, 0.0, 0.2553], ["In", 0.25, 0.25, 0.2553], ["Ga", 0.0, 0.5, 0.2553], ["In", 0.25, 0.75, 0.2553], ["Ga", 0.5, 0.0, 0.2553], ["In", 0.75, 0.25, 0.2553], ["Ga", 0.5, 0.5, 0.2553], ["In", 0.75, 0.75, 0.2553], ["P", 0.1144, 0.375, 0.2127], ["P", 0.3856, 0.125, 0.2127], ["P", 0.1144, 0.875, 0.2127], ["P", 0.3856, 0.625, 0.2127], ["P", 0.6144, 0.375, 0.2127], ["P", 0.8856, 0.125, 0.2127], ["P", 0.6144, 0.875, 0.2127], ["P", 0.8856, 0.625, 0.2127], ["Ga", 0.0, 0.25, 0.1702], ["In", 0.25, 0.0, 0.1702], ["Ga", 0.0, 0.75, 0.1702], ["In", 0.25, 0.5, 0.1702], ["Ga", 0.5, 0.25, 0.1702], ["In", 0.75, 0.0, 0.1702], ["Ga", 0.5, 0.75, 0.1702], ["In", 0.75, 0.5, 0.1702], ["P", 0.1144, 0.125, 0.1276], ["P", 0.3856, 0.375, 0.1276], ["P", 0.1144, 0.625, 0.1276], ["P", 0.3856, 0.875, 0.1276], ["P", 0.6144, 0.125, 0.1276], ["P", 0.8856, 0.375, 0.1276], ["P", 0.6144, 0.625, 0.1276], ["P", 0.8856, 0.875, 0.1276], ["Ga", 0.9953, 0.0047, 0.0852], ["In", 0.2444, 0.2599, 0.0824], ["Ga", 0.0016, 0.4976, 0.086], ["In", 0.251, 0.7491, 0.0846], ["Ga", 0.4995, 0.0005, 0.0848], ["In", 0.7507, 0.2574, 0.0843], ["Ga", 0.4971, 0.5007, 0.0887], ["In", 0.7515, 0.7561, 0.0825], ["P", 0.0923, 0.3686, 0.0424], ["P", 0.3912, 0.1289, 0.0414], ["P", 0.1176, 0.8867, 0.0453], ["P", 0.3742, 0.6013, 0.0461], ["P", 0.6236, 0.4032, 0.045], ["P", 0.8754, 0.126, 0.0405], ["P", 0.6052, 0.8796, 0.0383], ["P", 0.888, 0.6194, 0.043], ["Ga", 0.9898, 0.1864, 0.9837], ["In", 0.2228, 0.0339, 0.9989], ["Ga", 0.0229, 0.7346, 0.0063], ["In", 0.2134, 0.4964, 0.9984], ["Ga", 0.5315, 0.2549, 0.0115], ["In", 0.709, 0.0442, 0.9975], ["Ga", 0.5127, 0.7042, 0.0076], ["In", 0.7051, 0.5711, 0.9981], ["N", 0.917, 0.2721, 0.8449], ["O", 0.4827, 0.4383, 0.4603], ["Si", 0.5866, 0.3966, 0.6304], ["Si", 0.778, 0.6817, 0.6266], ["N", 0.9488, 0.9914, 0.556], ["N", 0.5958, 0.5952, 0.7973], ["Si", 0.1022, 0.7524, 0.8142], ["O", 0.6806, 0.6404, 0.592], ["O", 0.586, 0.4036, 0.9266], ["Si", 0.3661, 0.7712, 0.8252], ["O", 0.2047, 0.6656, 0.5766], ["O", 0.2135, 0.4057, 0.9452], ["N", 0.6367, 0.9091, 0.8886], ["N", 0.9402, 0.5875, 0.7199], ["N", 0.9255, 0.8325, 0.7127], ["N", 0.1265, 0.5701, 0.4571], ["N", 0.6239, 0.6268, 0.8804], ["Si", 0.4195, 0.1322, 0.5238], ["N", 0.5801, 0.8878, 0.5949], ["O", 0.8997, 0.3372, 0.6801], ["Si", 0.6638, 0.4602, 0.7995], ["Si", 0.2416, 0.015, 0.474], ["Si", 0.0815, 0.7233, 0.5636], ["N", 0.3242, 0.305, 0.7048], ["N", 0.5505, 0.0781, 0.8361], ["Si", 0.4437, 0.2784, 0.6818], ["O", 0.2774, 0.3704, 0.7816], ["N", 0.897, 0.3624, 0.4635], ["O", 0.1751, 0.2241, 0.896], ["N", 0.9889, 0.2831, 0.9351], ["O", 0.8699, 0.0705, 0.7147], ["O", 0.5271, 0.6851, 0.6421], ["Si", 0.0207, 0.5047, 0.7467], ["N", 0.8658, 0.5559, 0.6234], ["Si", 0.8337, 0.1361, 0.7562], ["Si", 0.996, 0.2899, 0.7132], ["Si", 0.9386, 0.925, 0.9477], ["N", 0.0725, 0.1692, 0.6983], ["N", 0.7575, 0.0656, 0.5978], ["O", 0.5447, 0.1947, 0.5174], ["Si", 0.4343, 0.7667, 0.7336], ["Si", 0.6642, 0.1293, 0.5012], ["N", 0.0875, 0.093, 0.8324], ["O", 0.2498, 0.0158, 0.8814], ["O", 0.4172, 0.6408, 0.71], ["Si", 0.6478, 0.8285, 0.6913], ["O", 0.6112, 0.3806, 0.7642], ["Si", 0.649, 0.7281, 0.7793], ["Si", 0.9453, 0.908, 0.6027], ["O", 0.288, 0.8924, 0.4587], ["O", 0.8033, 0.4443, 0.8002], ["O", 0.5043, 0.8213, 0.5136], ["Si", 0.9304, 0.5033, 0.5791], ["O", 0.7797, 0.7062, 0.7611], ["Si", 0.3175, 0.6742, 0.6056], ["N", 0.9076, 0.0623, 0.7924], ["Si", 0.5932, 0.2419, 0.751], ["N", 0.2102, 0.0137, 0.676], ["N", 0.8205, 0.8225, 0.6079], ["O", 0.1972, 0.4334, 0.8512], ["N", 0.4593, 0.3056, 0.6333], ["O", 0.4055, 0.7382, 0.9665], ["N", 0.8358, 0.7708, 0.8835], ["Si", 0.443, 0.6903, 0.5198], ["N", 0.0044, 0.8629, 0.822], ["N", 0.4553, 0.2147, 0.7718], ["N", 0.2567, 0.3816, 0.4933], ["N", 0.7731, 0.582, 0.9384], ["Si", 0.0385, 0.9929, 0.7952], ["N", 0.2434, 0.3833, 0.5862], ["O", 0.0527, 0.8132, 0.5998], ["Si", 0.2079, 0.141, 0.8591], ["O", 0.9692, 0.9577, 0.473], ["N", 0.6453, 0.817, 0.8218], ["O", 0.6845, 0.3943, 0.4968], ["N", 0.5619, 0.5924, 0.5205], ["Si", 0.2383, 0.3181, 0.5386], ["N", 0.3261, 0.2183, 0.8398], ["Si", 0.5945, 0.498, 0.4834], ["Si", 0.3222, 0.2647, 0.7522], ["O", 0.4361, 0.0116, 0.5481], ["Si", 0.2687, 0.7607, 0.9661], ["Si", 0.8193, 0.3503, 0.5073], ["O", 0.1018, 0.2735, 0.5462], ["N", 0.9725, 0.9926, 0.6457], ["O", 0.9849, 0.4655, 0.8789], ["O", 0.1514, 0.7886, 0.6907], ["Si", 0.8648, 0.4083, 0.6403], ["Si", 0.9122, 0.3526, 0.7994], ["Si", 0.0691, 0.8229, 0.7289], ["Si", 0.6717, 0.2792, 0.9282], ["N", 0.5829, 0.798, 0.738], ["N", 0.5188, 0.4585, 0.5895], ["N", 0.7796, 0.3687, 0.9074], ["Si", 0.4842, 0.8187, 0.628], ["N", 0.9829, 0.3834, 0.6066], ["Si", 0.9338, 0.1254, 0.838], ["O", 0.9996, 0.6083, 0.5574], ["Si", 0.3093, 0.3738, 0.829], ["O", 0.657, 0.995, 0.5223], ["N", 0.2388, 0.8963, 0.9502], ["N", 0.9154, 0.7842, 0.9639], ["Si", 0.9288, 0.8849, 0.8651], ["Si", 0.9197, 0.3425, 0.8938], ["O", 0.5559, 0.4796, 0.6712], ["Si", 0.8317, 0.0878, 0.5573], ["Si", 0.734, 0.0227, 0.8969], ["Si", 0.1049, 0.3054, 0.5947], ["O", 0.5667, 0.2427, 0.7017], ["O", 0.641, 0.5813, 0.4442], ["N", 0.1577, 0.1935, 0.9801], ["O", 0.0039, 0.0129, 0.9768], ["Si", 0.1711, 0.9365, 0.9094], ["O", 0.6282, 0.4395, 0.848], ["O", 0.1156, 0.1814, 0.6187], ["N", 0.64, 0.2087, 0.9738], ["N", 0.8585, 0.0212, 0.8674], ["O", 0.6847, 0.1552, 0.9016], ["O", 0.227, 0.7989, 0.8313], ["O", 0.5269, 0.8788, 0.6696], ["O", 0.423, 0.4504, 0.839], ["Si", 0.0888, 0.0892, 0.6547], ["N", 0.7402, 0.7037, 0.6782], ["O", 0.858, 0.4374, 0.5433], ["O", 0.355, 0.1053, 0.4805], ["N", 0.1642, 0.672, 0.9818], ["O", 0.1627, 0.0087, 0.5148], ["N", 0.6955, 0.1538, 0.7656], ["O", 0.2398, 0.1449, 0.7565], ["Si", 0.0736, 0.4979, 0.8421], ["Si", 0.5615, 0.9356, 0.843], ["Si", 0.6822, 0.7669, 0.8696], ["O", 0.3498, 0.8662, 0.7143], ["Si", 0.2622, 0.8697, 0.6753], ["N", 0.3275, 0.6441, 0.4919], ["O", 0.0992, 0.7268, 0.7659], ["Si", 0.8492, 0.7009, 0.9289], ["O", 0.0851, 0.4009, 0.722], ["Si", 0.7153, 0.9378, 0.6175], ["Si", 0.5211, 0.5642, 0.8435], ["N", 0.1071, 0.9585, 0.751], ["N", 0.0285, 0.9064, 0.9046], ["O", 0.4255, 0.8887, 0.8421], ["O", 0.0773, 0.6401, 0.8421], ["N", 0.0235, 0.4584, 0.7957], ["O", 0.7259, 0.3658, 0.6304], ["N", 0.7327, 0.9393, 0.6705], ["Si", 0.1439, 0.2834, 0.9389], ["Si", 0.5484, 0.9229, 0.5453], ["N", 0.918, 0.2691, 0.7568], ["N", 0.3418, 0.5492, 0.6364], ["O", 0.3865, 0.7466, 0.7785], ["N", 0.4339, 0.6839, 0.5723], ["N", 0.666, 0.1246, 0.4509], ["Si", 0.8757, 0.9579, 0.686], ["Si", 0.4585, 0.5854, 0.668], ["Si", 0.167, 0.0737, 0.7228], ["Si", 0.449, 0.1581, 0.8176], ["Si", 0.0345, 0.9422, 0.5158], ["Si", 0.242, 0.5266, 0.484], ["O", 0.1614, 0.0945, 0.4423], ["O", 0.8026, 0.9851, 0.9414], ["O", 0.4128, 0.6618, 0.8505], ["O", 0.0679, 0.8022, 0.5234], ["Si", 0.56, 0.5918, 0.572], ["N", 0.3299, 0.8082, 0.6326], ["Si", 0.847, 0.6992, 0.7172], ["N", 0.7926, 0.1946, 0.5221], ["Si", 0.3746, 0.4191, 0.6095], ["Si", 0.6855, 0.494, 0.9017], ["O", 0.331, 0.2139, 0.5472]]}, "structure_after_r2scan": {"lattice_angstrom": [[11.355, 0.0, 0.0], [0.0, 11.355, 0.0], [0.0, 0.0, 33.361]], "sites_fractional": [["Ga", 0.018, 0.0093, 0.422], ["In", 0.2526, 0.2646, 0.4358], ["Ga", 0.9971, 0.4675, 0.4358], ["In", 0.2228, 0.7302, 0.437], ["Ga", 0.5465, 0.0544, 0.4173], ["In", 0.7708, 0.2601, 0.4238], ["Ga", 0.509, 0.5016, 0.4082], ["In", 0.7294, 0.7193, 0.419], ["P", 0.1138, 0.3662, 0.3853], ["P", 0.3891, 0.1451, 0.3845], ["P", 0.1144, 0.8609, 0.384], ["P", 0.3768, 0.6369, 0.3833], ["P", 0.6282, 0.3667, 0.3763], ["P", 0.8945, 0.1252, 0.3816], ["P", 0.6084, 0.8754, 0.3852], ["P", 0.8973, 0.6177, 0.3872], ["Ga", 0.0054, 0.2491, 0.3397], ["In", 0.2514, 0.9992, 0.3442], ["Ga", 0.9989, 0.7487, 0.3407], ["In", 0.2464, 0.4987, 0.3424], ["Ga", 0.502, 0.252, 0.3375], ["In", 0.7529, 0.9987, 0.3413], ["Ga", 0.4946, 0.7494, 0.3394], ["In", 0.7588, 0.5068, 0.3395], ["P", 0.1144, 0.125, 0.2978], ["P", 0.3856, 0.375, 0.2978], ["P", 0.1144, 0.625, 0.2978], ["P", 0.3856, 0.875, 0.2978], ["P", 0.6144, 0.125, 0.2978], ["P", 0.8856, 0.375, 0.2978], ["P", 0.6144, 0.625, 0.2978], ["P", 0.8856, 0.875, 0.2978], ["Ga", 0.0, 0.0, 0.2553], ["In", 0.25, 0.25, 0.2553], ["Ga", 0.0, 0.5, 0.2553], ["In", 0.25, 0.75, 0.2553], ["Ga", 0.5, 0.0, 0.2553], ["In", 0.75, 0.25, 0.2553], ["Ga", 0.5, 0.5, 0.2553], ["In", 0.75, 0.75, 0.2553], ["P", 0.1144, 0.375, 0.2127], ["P", 0.3856, 0.125, 0.2127], ["P", 0.1144, 0.875, 0.2127], ["P", 0.3856, 0.625, 0.2127], ["P", 0.6144, 0.375, 0.2127], ["P", 0.8856, 0.125, 0.2127], ["P", 0.6144, 0.875, 0.2127], ["P", 0.8856, 0.625, 0.2127], ["Ga", 0.0, 0.25, 0.1702], ["In", 0.25, 0.0, 0.1702], ["Ga", 0.0, 0.75, 0.1702], ["In", 0.25, 0.5, 0.1702], ["Ga", 0.5, 0.25, 0.1702], ["In", 0.75, 0.0, 0.1702], ["Ga", 0.5, 0.75, 0.1702], ["In", 0.75, 0.5, 0.1702], ["P", 0.1144, 0.125, 0.1276], ["P", 0.3856, 0.375, 0.1276], ["P", 0.1144, 0.625, 0.1276], ["P", 0.3856, 0.875, 0.1276], ["P", 0.6144, 0.125, 0.1276], ["P", 0.8856, 0.375, 0.1276], ["P", 0.6144, 0.625, 0.1276], ["P", 0.8856, 0.875, 0.1276], ["Ga", 0.9941, 0.0045, 0.0845], ["In", 0.2462, 0.2576, 0.0825], ["Ga", 0.0024, 0.4966, 0.0863], ["In", 0.2505, 0.7496, 0.084], ["Ga", 0.4979, 0.0014, 0.0846], ["In", 0.75, 0.2564, 0.0846], ["Ga", 0.4944, 0.5022, 0.0886], ["In", 0.7505, 0.7566, 0.0834], ["P", 0.0959, 0.3696, 0.0423], ["P", 0.3876, 0.1272, 0.0396], ["P", 0.1157, 0.8862, 0.0434], ["P", 0.3676, 0.5947, 0.0443], ["P", 0.6188, 0.3996, 0.0452], ["P", 0.8715, 0.1267, 0.0394], ["P", 0.6071, 0.8797, 0.0382], ["P", 0.8911, 0.6218, 0.0438], ["Ga", 0.9761, 0.1819, 0.9802], ["In", 0.2156, 0.0387, 0.997], ["Ga", 0.0202, 0.7358, 0.0041], ["In", 0.2052, 0.4942, 0.9932], ["Ga", 0.528, 0.2534, 0.0099], ["In", 0.7052, 0.0436, 0.9958], ["Ga", 0.5052, 0.7105, 0.0095], ["In", 0.71, 0.565, 0.0029], ["N", 0.8982, 0.2651, 0.8416], ["O", 0.4744, 0.4344, 0.4572], ["Si", 0.5738, 0.391, 0.6273], ["Si", 0.7663, 0.6776, 0.6238], ["N", 0.9402, 0.9877, 0.5537], ["N", 0.5793, 0.5852, 0.7906], ["Si", 0.094, 0.7423, 0.8119], ["O", 0.6697, 0.6363, 0.5889], ["O", 0.5726, 0.3982, 0.9269], ["Si", 0.3589, 0.7631, 0.8217], ["O", 0.1952, 0.6613, 0.5727], ["O", 0.196, 0.4038, 0.94], ["N", 0.6253, 0.8975, 0.8846], ["N", 0.9271, 0.58, 0.7143], ["N", 0.9153, 0.8256, 0.7095], ["N", 0.1211, 0.5675, 0.4541], ["N", 0.6226, 0.6022, 0.8747], ["Si", 0.4115, 0.1305, 0.522], ["N", 0.5685, 0.8847, 0.5918], ["O", 0.8876, 0.3283, 0.6764], ["Si", 0.6398, 0.4473, 0.7893], ["Si", 0.235, 0.0142, 0.472], ["Si", 0.0713, 0.7193, 0.5607], ["N", 0.3128, 0.2963, 0.7013], ["N", 0.5487, 0.0685, 0.8293], ["Si", 0.4283, 0.2618, 0.6772], ["O", 0.2671, 0.3629, 0.7786], ["N", 0.8899, 0.3607, 0.4614], ["O", 0.1723, 0.2036, 0.8966], ["N", 0.9759, 0.2745, 0.93], ["O", 0.8568, 0.0623, 0.7121], ["O", 0.5154, 0.6826, 0.6389], ["Si", 0.0037, 0.499, 0.7431], ["N", 0.8539, 0.5513, 0.6206], ["Si", 0.8241, 0.1264, 0.7535], ["Si", 0.9824, 0.2829, 0.7101], ["Si", 0.9277, 0.9208, 0.9457], ["N", 0.0598, 0.1622, 0.6961], ["N", 0.7455, 0.0615, 0.5944], ["O", 0.5369, 0.1916, 0.5153], ["Si", 0.4214, 0.7594, 0.7308], ["Si", 0.656, 0.1258, 0.499], ["N", 0.075, 0.0887, 0.83], ["O", 0.239, 0.9999, 0.8757], ["O", 0.405, 0.635, 0.7065], ["Si", 0.635, 0.8239, 0.6884], ["O", 0.603, 0.375, 0.7493], ["Si", 0.637, 0.7179, 0.775], ["Si", 0.9344, 0.9026, 0.6], ["O", 0.2843, 0.8939, 0.4558], ["O", 0.7796, 0.4323, 0.7945], ["O", 0.4955, 0.8173, 0.5105], ["Si", 0.9191, 0.5001, 0.5767], ["O", 0.7684, 0.6995, 0.7572], ["Si", 0.3066, 0.6706, 0.6025], ["N", 0.8957, 0.0533, 0.7901], ["Si", 0.5785, 0.2337, 0.7445], ["N", 0.1974, 0.0078, 0.6735], ["N", 0.8088, 0.8183, 0.6045], ["O", 0.1669, 0.4035, 0.8474], ["N", 0.4465, 0.3001, 0.6298], ["O", 0.4013, 0.7492, 0.9681], ["N", 0.8247, 0.7608, 0.882], ["Si", 0.4351, 0.6867, 0.5171], ["N", 0.9959, 0.8534, 0.8204], ["N", 0.4462, 0.2107, 0.7686], ["N", 0.2469, 0.3787, 0.4917], ["N", 0.7545, 0.5838, 0.941], ["Si", 0.0287, 0.9841, 0.7934], ["N", 0.2304, 0.3791, 0.584], ["O", 0.0422, 0.8083, 0.5969], ["Si", 0.1991, 0.1297, 0.8568], ["O", 0.9626, 0.9565, 0.4709], ["N", 0.6371, 0.8038, 0.8182], ["O", 0.6763, 0.3888, 0.4931], ["N", 0.5529, 0.5878, 0.5179], ["Si", 0.2274, 0.3138, 0.5369], ["N", 0.3176, 0.2077, 0.8369], ["Si", 0.5856, 0.4931, 0.4811], ["Si", 0.311, 0.2578, 0.749], ["O", 0.4253, 0.0071, 0.5445], ["Si", 0.2636, 0.766, 0.9655], ["Si", 0.8114, 0.3471, 0.505], ["O", 0.0912, 0.2676, 0.5436], ["N", 0.9604, 0.9876, 0.6428], ["O", 0.9629, 0.462, 0.8752], ["O", 0.1408, 0.7817, 0.6882], ["Si", 0.8523, 0.4036, 0.6375], ["Si", 0.8909, 0.3457, 0.7959], ["Si", 0.0581, 0.8152, 0.7265], ["Si", 0.6591, 0.2722, 0.926], ["N", 0.5696, 0.7917, 0.7348], ["N", 0.5065, 0.4534, 0.5863], ["N", 0.7633, 0.3656, 0.9047], ["Si", 0.4727, 0.8165, 0.6254], ["N", 0.9702, 0.3785, 0.6033], ["Si", 0.9212, 0.1185, 0.8359], ["O", 0.9879, 0.6051, 0.5545], ["Si", 0.2905, 0.3636, 0.8267], ["O", 0.6458, 0.99, 0.5184], ["N", 0.2281, 0.8995, 0.9487], ["N", 0.9063, 0.7801, 0.9625], ["Si", 0.918, 0.8763, 0.8633], ["Si", 0.9027, 0.337, 0.8899], ["O", 0.5455, 0.4759, 0.6673], ["Si", 0.8249, 0.0865, 0.5554], ["Si", 0.7207, 0.0135, 0.8943], ["Si", 0.0929, 0.3006, 0.5923], ["O", 0.5495, 0.2145, 0.6961], ["O", 0.6341, 0.5773, 0.4421], ["N", 0.143, 0.1963, 0.9787], ["O", 0.9907, 0.0111, 0.9743], ["Si", 0.1604, 0.9296, 0.9067], ["O", 0.5847, 0.4107, 0.8326], ["O", 0.1027, 0.1767, 0.6163], ["N", 0.6336, 0.2041, 0.9718], ["N", 0.8453, 0.0122, 0.8646], ["O", 0.6722, 0.1473, 0.8995], ["O", 0.2196, 0.7858, 0.8294], ["O", 0.5157, 0.877, 0.6667], ["O", 0.385, 0.4587, 0.8402], ["Si", 0.0766, 0.0837, 0.6523], ["N", 0.7273, 0.6997, 0.675], ["O", 0.8458, 0.4367, 0.5406], ["O", 0.3468, 0.1074, 0.4782], ["N", 0.1604, 0.672, 0.9789], ["O", 0.1557, 0.0054, 0.5125], ["N", 0.6861, 0.1555, 0.7635], ["O", 0.2297, 0.1377, 0.7537], ["Si", 0.0542, 0.4865, 0.8384], ["Si", 0.5544, 0.9245, 0.8383], ["Si", 0.6721, 0.7517, 0.8658], ["O", 0.3389, 0.8607, 0.7113], ["Si", 0.2504, 0.8639, 0.6726], ["N", 0.3207, 0.6414, 0.4887], ["O", 0.0877, 0.719, 0.7634], ["Si", 0.8361, 0.6984, 0.9285], ["O", 0.0702, 0.3937, 0.7194], ["Si", 0.7037, 0.9343, 0.6145], ["Si", 0.509, 0.5457, 0.8378], ["N", 0.0963, 0.9511, 0.7489], ["N", 0.0169, 0.9012, 0.9027], ["O", 0.4166, 0.8871, 0.8339], ["O", 0.072, 0.6271, 0.8387], ["N", 0.0006, 0.4528, 0.792], ["O", 0.7134, 0.3608, 0.6277], ["N", 0.7219, 0.9333, 0.6674], ["Si", 0.1305, 0.2785, 0.9355], ["Si", 0.5384, 0.9189, 0.5423], ["N", 0.9022, 0.2598, 0.7534], ["N", 0.3306, 0.5462, 0.633], ["O", 0.37, 0.7347, 0.7747], ["N", 0.4233, 0.679, 0.5691], ["N", 0.6595, 0.123, 0.4487], ["Si", 0.8651, 0.95, 0.683], ["Si", 0.4475, 0.5812, 0.6645], ["Si", 0.155, 0.0668, 0.7205], ["Si", 0.4436, 0.1531, 0.8145], ["Si", 0.0269, 0.9397, 0.5138], ["Si", 0.2344, 0.5239, 0.4819], ["O", 0.1556, 0.0942, 0.4402], ["O", 0.7898, 0.9771, 0.9389], ["O", 0.4214, 0.6638, 0.8476], ["O", 0.0595, 0.7989, 0.5204], ["Si", 0.5491, 0.587, 0.5695], ["N", 0.3181, 0.8047, 0.6293], ["Si", 0.8351, 0.6931, 0.7134], ["N", 0.7847, 0.1915, 0.5198], ["Si", 0.3624, 0.4155, 0.6069], ["Si", 0.6754, 0.4928, 0.9071], ["O", 0.3223, 0.2113, 0.5452]]}, "definitions": "The barrier for holes is the channel's valence edge less the insulator's, and that for electrons is the insulator's conduction edge less the channel's. By our own rule, the glass's valence edge passes over one filled level for every 20 anions, which in oxides usually puts it 0.2 to 0.7 eV under the highest, and with nitrogen can put it further. Its conduction edge passes over up to as many empty levels that are spread over fewer than ten atoms.", "run_times": ["r²SCAN and HSE06 on the channel's crystal in our DFT code (8 atoms): 85 s on 16 vCPUs (Intel Xeon).", "melt, quench and vibrations of the glass with PET-MAD, 6 runs (125 atoms): 1,807 to 3,124 s each on 4 vCPUs (AMD EPYC).", "r²SCAN relaxation of the glass in our DFT code, 5 runs (125 atoms): 89 to 434 s each on 16 vCPUs (AMD EPYC).", "levels of the glass in our DFT code, once with HSE06 and twice with dielectric-dependent PBE0, 5 runs (125 atoms): 281 to 481 s each on 16 vCPUs (AMD EPYC, Intel Xeon).", "r²SCAN relaxation of the glass in our DFT code, with no result: 279 s on 16 vCPUs (AMD EPYC).", "melt and quench of the insulator on the channel with PET-MAD, 10 runs (259 atoms): 778 to 1,997 s each on 16 vCPUs (AMD EPYC, Intel Xeon).", "r²SCAN relaxation of the stack in our DFT code, 10 runs (259 atoms): 233 to 857 s each on 16 vCPUs (AMD EPYC, Intel Xeon)."]}